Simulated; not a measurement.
{"formula": "Ag2AsPS4", "space_group": "P1", "property": "orbital make-up of the electronic states", "method": {"name": "r²SCAN+rVV10, with Löwdin's projections of the states", "program": "our DFT code", "known_error": "In our tests on 61 crystals, our DFT code and VASP agreed within 0.05 eV on a centre and 1 point on a share nine times in ten, but another choice of orbitals often changes a share by 10 to 60% of itself, and typically moves a centre by 0.1 eV, or by 0.3 for an early metal's d and 0.7 for a metal's p."}, "notes": ["Our DFT code projects the states on free atoms' orbitals, made orthogonal by Löwdin's method, and our own script averages over energy, so counts and shares are approximate.", "A shell's centre is the mean energy of the middle 80% of its filled states, over all its element's atoms, and its marks are the means around their 10% and 90% points. Its count includes its share of the bonds, so a formally empty shell has one too.", "The shares of the highest filled and the lowest empty state are means over any states that are degenerate with them. Those within 0.3 eV can differ, since a flatter band nearby can outweigh that state.", "The rest of the states lies in shells that aren't named, such as most elements' outer s, or in no orbital, as between the atoms. Most metals' empty p shells aren't projected on, so their neighbours' counts and shares take in part of that weight.", "The remaining notes are on the crystal's structure and ground state.", "r²SCAN+rVV10 puts Cu's and Ag's filled d levels too high, so such a compound's gap is typically 0.6 to 1.1 eV too narrow, and can close."], "caution": "The crystal's structure or ground state is in some doubt; see the notes after the results.", "structure": {"cell": {"a": 5.566, "b": 5.547, "c": 5.979, "alpha": 91.21, "beta": 91.52, "gamma": 98.86}, "sites": [["Ag", "1a", 0, 0, 0], ["Ag", "1a", -0.0193, 1.0063, 0.497], ["As", "1a", 0.3631, 0.6145, 0.8093], ["P", "1a", 0.5843, 0.3532, 0.311], ["S", "1a", 0.2529, 0.4004, 0.1273], ["S", "1a", 0.3931, 0.2526, 0.6141], ["S", "1a", 0.6231, 0.9923, 0.2357], ["S", "1a", 0.975, 0.6401, 0.7444]], "relaxed_in": "r²SCAN+rVV10", "starting_structure": "a calculated one from the Alexandria database"}, "values": {"filled_shells": {"Ag 4d": {"electrons_per_atom": 9.8, "centre_eV": -3.37, "lower_mark_eV": -4.6, "upper_mark_eV": -1.8}, "As 4s": {"electrons_per_atom": 1.8, "centre_eV": -10.45, "lower_mark_eV": -15.4, "upper_mark_eV": -2.8}, "As 4p": {"electrons_per_atom": 2.7, "centre_eV": null, "lower_mark_eV": null, "upper_mark_eV": -1.4}, "P 3p": {"electrons_per_atom": 2.9, "centre_eV": null, "lower_mark_eV": null, "upper_mark_eV": -1.1}, "S 3p": {"electrons_per_atom": 4.5, "centre_eV": -3.18, "lower_mark_eV": -6.8, "upper_mark_eV": -0.6}}, "shares_within_0.3_eV_of_the_valence_band_top_percent": {"S 3p": 67, "Ag 4d": 17, "P 3p": 6, "As 4p": 2, "As 4s": 1, "the rest": 7}, "shares_within_0.3_eV_of_the_conduction_band_bottom_percent": {"S 3p": 31, "As 4p": 28, "P 3p": 9, "As 4s": 2, "Ag 4d": 2, "the rest": 28}, "shares_of_the_highest_filled_state_percent": {"S 3p": 67, "Ag 4d": 15, "P 3p": 8, "As 4p": 1, "the rest": 8}, "shares_of_the_lowest_empty_state_percent": {"S 3p": 29, "As 4p": 23, "P 3p": 12, "Ag 4d": 3, "the rest": 32}}, "ground_state": {"method": "r²SCAN+rVV10", "program": "our DFT code", "energy_above_hull_meV_per_atom": 108, "magnetic_order": "none"}, "notes_on_the_results": {"notes": ["Part of As 4p lies far down, among the s bands, which pull its lower mark down to −12.2 eV, and can pull its centre too, which comes out at −4.64 eV, so neither is given as a value.", "Part of P 3p lies far down, among the s bands, which pull its lower mark down to −13.3 eV, and can pull its centre too, which comes out at −4.97 eV, so neither is given as a value.", "Energies are from the valence-band top, and states are counted down to −12 eV, or −17 for As 4s, As 4p, P 3p and S 3p. A shell may have gaps between its marks, so its centre is a mean and needn't be a level. Weight in a distant band can pull a mark far out, and the centre too.", "The remaining notes are on the crystal's structure and ground state.", "The crystal's relaxation moved far from the starting structure."]}, "run_times": {"this_property": ["Our DFT code, r²SCAN+rVV10 single point with density of states (8 atoms, 5×5×5 k-mesh, 10×10×10 k-mesh for the density of states): 47 s on 16 vCPUs (AMD EPYC)."]}}